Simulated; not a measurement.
{"formula": "Na2YScTe4", "space_group": "P2/m", "property": "refractive index and optical absorption", "method": {"name": "r²SCAN with spin–orbit coupling, by independent particles, with the shift that would give HSE06's gap without the coupling, and without excitons, local fields or phonons", "program": "dft", "known_error": "In our tests it missed 15 measured gaps of compounds of Tl, Pb or Bi by 0.4 eV on average, mostly too low, and eight refractive indices were 4% too high."}, "notes": ["Each transition is smeared by 0.1 eV, which limits how well an onset is placed.", "The onsets share the error of HSE06's gap. In our tests on 150 semiconductors to which it gave 1 to 4 eV, HSE06 missed the measured gap by 0.3 eV on average, and was up to about 1 eV too narrow in ionic ones.", "The remaining notes are on the crystal's structure and ground state.", "Without spin–orbit coupling, a narrow gap in r²SCAN+rVV10 of a compound of Sb, Te, Hg or Tl can be too wide as well as too narrow.", "With spin–orbit coupling a gap in r²SCAN+rVV10 is usually too narrow, so it needn't be nearer the real one than the gap without."], "caution": "Some of these results are doubtful; see the notes after them.", "values": {"refractive_index_at_long_wavelengths": 2.7, "electronic_permittivity": 7.29, "refractive_index_at_589_nm": 3.3, "refractive_index_at_589_nm_by_polarisation": {"perpendicular to the ab plane": 2.88, "along b": 3.45, "along a": 3.55}, "birefringence_at_long_wavelengths": 0.23, "birefringence_at_589_nm": 0.676, "abbe_number": null, "onset_of_direct_absorption_at_1_per_μm_eV": 1.97, "onset_above_band_gap_eV": 0.67, "onset_of_direct_absorption_at_10_per_μm_eV": 2.38, "direct_absorption_at_589_nm_per_μm": 3.2, "efficiency_of_an_ideal_solar_cell_0.5_μm_thick_by_direct_absorption_percent": 16.7}, "structure": {"cell": {"a": 7.464, "b": 4.309, "c": 7.822, "beta": 108.53}, "sites": [["Na", "1a", 0, 0, 0], ["Na", "1e", 0.5, 0.5, 0], ["Y", "1f", 0, 0.5, 0.5], ["Sc", "1g", 0.5, 0, 0.5], ["Te", "2m", 0.2542, 0, 0.7324], ["Te", "2n", 0.2679, 0.5, 0.2739]], "relaxed_in": "r²SCAN+rVV10", "starting_structure": "a calculated one from the Alexandria database"}, "ground_state": {"method": "r²SCAN+rVV10", "program": "dft", "energy_above_hull_meV_per_atom": 8, "magnetic_order": "none"}, "notes_on_the_results": {"notes": ["Every transition is moved up by 0.41 eV, which without the coupling would make the least direct gap 1.59 eV, as in HSE06. The coupling narrows r²SCAN's least direct gap by 0.29 eV, to 0.89 eV, which the shift makes 1.31 eV. It narrows r²SCAN's band gap by 0.29 eV, and the same change turns the 1.59 eV in HSE06 into 1.31 eV.", "Direct absorption that is under 1 per μm, but can still matter in a thick piece, begins at the least direct gap of 1.31 eV. The absorption at 589 nm is rough: near that height above the edge, a sum on this k-mesh without the coupling is up to 90% off the converged absorption. The absorption that is given below without the coupling is the converged one.", "Some polarisation reaches 1 per μm at 1.89 eV, and at 2.27 eV all of them do, a spread of 0.38 eV. The first polarisation lies along b and the last perpendicular to the ab plane, 90° apart.", "Up to 8 eV, the mean ε₂, smoothed by 0.1 eV, has peaks of 7.7 at 2.9 eV, 8.0 at 5.2 eV and 7.5 at 7.0 eV.", "Light of 589 nm lies above the direct gap, so the index there is the real part of a complex one, which we haven't tested and which can change fast with the wavelength. The mean index rises by 0.4691 from 656 to 486 nm, for an Abbe number of 4.9, which doesn't count, since the crystal absorbs at or near those wavelengths.", "Sunlight (AM1.5G) offers 35.7 mA/cm² above the band gap of 1.31 eV, of which a film 500 nm thick on a mirror, with no reflection at its front, absorbs 18.3. With only the radiative loss of a perfect absorber with that gap, a film's efficiency would be 16.7%.", "Without the coupling, by the same functional and shift, absorption would reach 1 per μm at 2.19 eV, which is 0.60 eV above its band gap of 1.59 eV; the spread between polarisations would be 0.50 eV; at 589 nm the absorption would be 0.54 per μm and the index 3.19; a film's efficiency would be 16.3%."]}, "run_times": {"this_property": ["r²SCAN single point, 2 runs (8 atoms): 9 s (36 k-points) and 16 s (168 k-points) on 4 vCPUs (Intel Xeon).", "r²SCAN single point with band energies, 2 runs (8 atoms, 36 k-points): 14 s (bands at 26 k-points) and 20 s (bands at 108 k-points) on 4 vCPUs (Intel Xeon).", "HSE06 single point with band energies (8 atoms, 72 k-points, bands at 4 k-points): 18 s on 16 vCPUs (Intel Xeon).", "r²SCAN+SOC single point with band energies (8 atoms, 36 k-points, with a search for the band edges over many further k-points): 6 s on 16 vCPUs (Intel Xeon).", "r²SCAN+SOC single point with independent-particle optics (8 atoms, 250 k-points, 2,000-point k-mesh for the optics, 210 bands): 8.9 min on 16 vCPUs (Intel Xeon).", "r²SCAN single point with independent-particle optics (8 atoms, 250 k-points, 2,000-point k-mesh for the optics, 105 bands): 39 s on 16 vCPUs (Intel Xeon).", "r²SCAN single point with independent-particle optics (8 atoms, 80 k-points, 105 bands, k·p interpolation between the k-points): 65 s on 4 vCPUs (Intel Xeon).", "Together these used 2.8 vCPU-hours."]}}